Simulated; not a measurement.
{"formula": "HfZrCoNi", "space_group": "F-43m", "property": "optical response and colour of a metal", "method": {"name": "r²SCAN", "program": "dft", "known_error": "In our tests on 21 metals, its reflectance near 633 nm missed the measured one by 4 percentage points in the median, but by 19 to 28 in copper, TiN and AuAl₂, and in an earlier test by 38 in VN."}, "notes": ["The spectrum is that of independent particles, without local fields or spin–orbit coupling. The free electrons' damping isn't calculated, but taken as 0.1 eV. The transitions between bands are smeared by 0.1 eV, and their lifetimes, which would smooth peaks and dips, are left out.", "A reflectance is a flat surface's at normal incidence, and the colour is that of its mirror reflection in daylight. They and ε are means over polarisations. The film is free-standing and has that mean ε, and the sunlight is AM1.5G. The sphere is far smaller than the wavelength, and a value for a range is a mean over photon energy. The dip is the lowest clear local minimum from 390 to 750 nm, and its place is only rough.", "These are the figures of the magnetic order that is given, and can change much with that order. The plasma energy and colour can be far off if the moments are false.", "The lowest plasmon is taken as the first energy at which ε₁ rises through zero with an ε₂ under 2, or under 5 if that zero is sharp. The strongest peak of energy loss can lie far higher. Over 8 eV ε₁ often grazes zero, so the plasmon can be many eV wide, and another zero could have counted. Its energy hasn't been tested against measurement.", "The remaining notes are on the crystal's structure and ground state.", "r²SCAN puts the magnetic metals Cr, Fe and Co too low in energy beside many of their compounds, so one that has been made can seem unstable, most of all where that element is among its competing phases.", "r²SCAN can give a metal moments that are too large, or that the real one lacks, and can choose the wrong order."], "values": {"unscreened_plasma_energy_of_free_electrons_eV": 4.4, "lowest_plasmon_eV": 16.55, "interband_onset_eV": null, "reflectance_percent": {"450 nm": 42, "550 nm": 46, "633 nm": 51, "650 nm": 51}, "permittivity_at_633_nm": {"ε1": 0.01, "ε2": 17}, "dip_in_reflectance": {"wavelength_nm": 450, "reflectance_percent": 42}, "interband_ε2": {"0.5 eV": 58, "0.75 eV": 48, "1 eV": 26, "1.25 eV": 20, "1.5 eV": 18, "2 eV": 17, "3 eV": 13, "5 eV": 13}, "colour_CIELAB": {"L*": 74, "a*": 2, "b*": 6, "C*": 6}, "sunlight_absorbed_by_an_opaque_piece_percent": 44, "daylight_through_a_10_nm_film_percent": 30, "absorption_of_a_small_sphere_in_water_um2_per_um3": {"400 to 700 nm": 15, "700 to 1350 nm": 6.7}, "mean_interband_ε2_from_800_to_2500_nm": 33}, "structure": {"cell": {"a": 6.367}, "sites": [["Hf", "4a", 0, 0, 0], ["Zr", "4b", 0.5, 0.5, 0.5], ["Co", "4c", 0.25, 0.25, 0.25], ["Ni", "4d", 0.75, 0.75, 0.75]], "relaxed_in": "r²SCAN", "starting_structure": "a calculated one from the Alexandria database"}, "ground_state": {"method": "r²SCAN", "program": "dft", "energy_above_hull_meV_per_atom": 100, "magnetic_order": "ferrimagnetic"}, "notes_on_the_results": {"notes": ["The mean ε₁ first rises through zero at 1.49 eV, but with an ε₂ of 19 that is too damped to count as a plasmon. The lowest zero that is sharp, or has little loss, is the plasmon at 16.55 eV.", "The mean ε₂ of the transitions between bands is already over 1 at 0.3 eV, the lowest energy that is looked at, so no onset is given. A clear window, in which it stays under 1 just above the plasmon, is looked for only where the plasmon lies under 5 eV.", "The absorption of a small sphere of it in water has no strong, clear peak between 0.5 and 5 eV, but rises to 41 μm² per μm³ by 5 eV. The sphere's plasmon needs ε₁ near −3.5 and a small ε₂."]}, "run_times": {"this_property": ["r²SCAN single point with independent-particle optics (4 atoms, 16×16×16 k-mesh, 78 bands, k·p interpolation between the k-points, spin-polarised): 77 s on 4 vCPUs (AMD EPYC)."]}}